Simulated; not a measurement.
{"formula": "Gd5Si3", "space_group": "P6_3/mcm", "property": "relaxed structure and ground state", "method": {"name": "r²SCAN0", "program": "dft", "in_general": "The crystal is relaxed with density functional theory in a plane-wave PAW code, using r²SCAN0, a hybrid of r²SCAN with a quarter of exact exchange, with spin. DFT starts from a learned potential's guess (PET-MAD or PET-OMat) where that lies near the starting structure, and from the starting structure too where the guess goes far. A few collinear magnetic orders are tried wherever a moment survives, and the relaxation keeps the starting symmetry unless such an order lowers it. All this is at 0 K, for perfectly ordered crystals, without zero-point energy, spin–orbit coupling, a Hubbard U or long-range dispersion forces. Here r²SCAN relaxes each crystal first and searches its magnetic orders. r²SCAN0 then relaxes it again on a coarser k-mesh, and its energy is corrected to the usual mesh by the change that r²SCAN shows between the two. In HSE06, where we tested it, that leaves an error of about 2 meV per atom in an insulator, and up to 20 in a metal. Where both functionals give a crystal no moments and a gap of over 0.15 eV, and r²SCAN shows that the coarser mesh displaces its structure, that is corrected in the same way."}, "notes": ["r²SCAN0 began from r²SCAN's result, and ran on a coarser k-mesh. Its energy is corrected to the usual mesh by the change that r²SCAN shows between the two, which in a metal leaves it uncertain by 5 to 20 meV per atom."], "values": {"volume_Å3_per_atom": 25.72, "density_g_per_cm3": 7.03, "formation_energy_eV_per_atom": -0.744, "band_gap_eV": 0.0, "magnetic_order": "ferromagnetic", "net_spin_moment_μB_per_formula_unit": 38.0, "largest_atomic_spin_moment_μB": 7.35}, "structure": {"cell": {"a": 8.625, "c": 6.388}, "sites": [["Gd", "4d", "1/3", "2/3", 0], ["Gd", "6g", 0.2609, 0, 0.25], ["Si", "6g", 0.6174, 0, 0.25]], "relaxed_in": "r²SCAN0", "starting_structure": "a measured one from the Crystallography Open Database", "before_relaxation": {"space_group": "P6_3/mcm", "cell": {"a": 8.513, "c": 6.421}, "sites": [["Gd", "4d", "1/3", "2/3", 0], ["Gd", "6g", 0.2424, 0, 0.25], ["Si", "6g", 0.6044, 0, 0.25]]}}, "measured": ["Measured at an unlisted temperature: a = 8.513 Å and c = 6.421 Å (Journal of Solid State Chemistry 177, 415, 2004; COD 1533596). The relaxed volume is 2.1% larger. In the measured cell, the relaxed fractional coordinates put every atom within 0.16 Å of its measured place."], "notes_on_the_results": {"notes": ["Relaxed Gd₅Si₃: space group P6_3/mcm, 16 atoms in the primitive cell, 25.72 Å³ per atom, 7.03 g/cm³", "Neighbours: Gd1 has 6 Si at 3.13 Å and 8 Gd (2 at 3.19 and 6 at 3.61 Å). Gd2 has 5 Si (2 at 2.92, 1 at 3.08 and 2 at 3.36 Å) and 4 Gd at 3.61 Å. Si has 9 Gd at 2.92 to 3.36 Å. The shortest Si–Si distance is 3.78 Å.", "Formation energy: −0.744 eV per atom, from hcp Gd (space group P6_3/mmc, antiferromagnetic in the lowest state that our search found in r²SCAN0, unlike the real metal) and Si (space group Fd-3m).", "Magnetism: ferromagnetic, with a net moment of 38.00 μB per formula unit (μ₀M = 2.152 T). The moments within atomic spheres, whose radii are about 0.4 of each atom's shortest bond and so grow with it, are Gd1 7.35, Gd2 7.26, Si −0.22 μB. r²SCAN searched the magnetic orders from ten collinear starts, and its best with opposed spins was then relaxed in r²SCAN0 too. In r²SCAN0 that lies 35 meV per Gd above parallel spins, give or take 32 on these k-meshes. In r²SCAN itself, the best order with opposed spins lies 34 meV per Gd above parallel spins.", "r²SCAN had relaxed the crystal to 25.56 Å³ per atom.", "Band gap (r²SCAN0): none, so it is a metal."]}, "run_times": {"this_calculation": ["r²SCAN single point, 5 runs (spin-polarised): from 12 s (16 atoms, 16 k-points) to 26 s (16 atoms, 96 k-points, light settings) on 4 vCPUs (AMD EPYC), summing to 1.7 min.", "r²SCAN single point, 12 runs (spin-polarised): from 16 s (16 atoms, 96 k-points, light settings) to 75 s (32 atoms, 144 k-points) on 16 vCPUs, summing to 7.7 min.", "r²SCAN relaxation, 2 runs (spin-polarised, 6 steps): 38 s (16 atoms, 150 k-points) and 77 s (32 atoms, 75 k-points) on 16 vCPUs.", "r²SCAN0 single point, 2 runs (16 atoms, 16 k-points, spin-polarised): 3.7 to 3.9 min each on 16 vCPUs.", "r²SCAN0 single point, 2 runs (32 atoms, 2×2×2 k-mesh, spin-polarised): 6.4 to 7.0 min each on 32 vCPUs (AMD EPYC).", "PBEsol+U single point, 4 runs (spin-polarised): from 9 s (16 atoms, 12 k-points) to 18 s (32 atoms, 3 k-points) on 4 vCPUs (AMD EPYC), summing to 53 s.", "PBEsol+U search for the lowest filling of the orbitals, 2 runs (spin-polarised, light settings): 15 s (16 atoms, 12 k-points) and 33 s (32 atoms, 3 k-points) on 4 vCPUs (AMD EPYC).", "r²SCAN0 relaxation (16 atoms, 16 k-points, spin-polarised, 4 steps): 8.4 min on 16 vCPUs (Intel Xeon).", "r²SCAN0 relaxation (32 atoms, 2×2×2 k-mesh, spin-polarised, 4 steps): 17 min on 32 vCPUs (AMD EPYC).", "Together these used 23 vCPU-hours."]}}